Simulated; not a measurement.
{"formula": "LiAgHgBr4", "space_group": "Imma", "property": "Bader charges", "method": {"name": "r²SCAN+rVV10, with Bader's analysis of the density", "program": "our DFT code", "known_error": "In our tests on over 100 crystals, our DFT code's and VASP's mean charges of an element differed by 0.01 e in the median, and by about 0.3 e at most, in perchlorates, where our DFT code's match a calculation with all the electrons."}, "notes": ["Sites are numbered by element in the order of the structure's list, and are given only where an element's atoms differ by 0.05 e or more.", "A Bader charge is not an oxidation state: in a salt it's usually smaller, and in an alloy it also counts how the atoms share the space.", "Our own script averages the atoms' charges, and gives any maximum of the density on a bond between two like atoms of a non-metal or metalloid to those atoms.", "The values leave out spin–orbit coupling.", "The remaining notes are on the crystal's structure and ground state.", "r²SCAN+rVV10 puts Cu's and Ag's filled d levels too high, so such a compound's gap is typically 1 to 2 eV too narrow, and can close."], "structure": {"cell": {"a": 8.048, "b": 8.205, "c": 11.514}, "sites": [["Li", "4a", 0, 0, 0], ["Ag", "4c", 0.25, 0.25, 0.25], ["Hg", "4e", 0, 0.25, 0.6276], ["Br", "8h", 0, 0.0106, 0.2364], ["Br", "8i", 0.23, 0.25, 0.0037]], "relaxed_in": "r²SCAN+rVV10", "starting_structure": "a calculated one from the Alexandria database"}, "values": {"mean_charges_e": {"Li": 0.91, "Ag": 0.54, "Hg": 0.72, "Br": -0.54}, "charges_of_unlike_sites_e": {"Br1": -0.51, "Br2": -0.57}, "mean_basin_volumes_Å3": {"Li": 4.0, "Ag": 19.5, "Hg": 26.7, "Br": 35.0}}, "ground_state": {"method": "r²SCAN+rVV10", "program": "our DFT code", "energy_above_hull_meV_per_atom": 29, "magnetic_order": "none"}, "run_times": {"this_property": ["Our DFT code, r²SCAN+rVV10 single point with Bader charges (14 atoms, 5×5×5 k-mesh): 15 s on 16 vCPUs (Intel Xeon)."]}}